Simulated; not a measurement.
{"formula": "Li6O(PO4)Br", "space_group": "F-43m", "property": "piezoelectric response", "method": {"name": "r²SCAN, from the Berry phases and stresses of strained cells, the Born charges and the vibrations at Γ, at 0 K", "program": "dft", "known_error": "In our tests of r²SCAN on three crystals like wurtzite, d₃₃ was 2 to 20% from the measured one, and a soft crystal's coefficients, or those whose electrons' and atoms' parts largely cancel, can be much further off."}, "notes": ["The coefficients are the independent ones of one domain, in Voigt's notation, with x along a and y in the plane of a and b. e is for a held strain, and d for a free crystal. Both change sign in the inverted crystal.", "The remaining notes are on the crystal's structure and ground state.", "The gap in r²SCAN is typically 20 to 30% too narrow, by our tests."], "values": {"largest_longitudinal_e_C_per_m2": 0.63, "largest_longitudinal_d_pC_per_N": 8.2, "largest_shear_d_pC_per_N": 14.1, "size_of_hydrostatic_d_pC_per_N": 0.0, "largest_longitudinal_g_mV_m_per_N": 90.0, "largest_thickness_coupling_k2_percent": 4.0, "largest_shear_thickness_coupling_k2_percent": 8.6, "largest_clamped_film_e31f_C_per_m2": 0.58, "largest_harvesting_figure_GPa": 3.9, "e_C_per_m2": {"e14": 0.55}, "d_pC_per_N": {"d14": 14.1}, "elastic_constants_GPa": {"C11": 110, "C12": 41.6, "C44": 38.9}}, "structure": {"cell": {"a": 8.271}, "sites": [["Li", "24f", 0.2329, 0, 0], ["P", "4c", 0.25, 0.25, 0.25], ["O", "4a", 0, 0, 0], ["O", "16e", 0.3579, 0.3579, 0.3579], ["Br", "4d", 0.75, 0.75, 0.75]], "relaxed_in": "r²SCAN", "starting_structure": "a calculated one from the Materials Project"}, "ground_state": {"method": "r²SCAN", "program": "dft", "energy_above_hull_meV_per_atom": 0, "magnetic_order": "none"}, "notes_on_the_results": {"notes": ["The longitudinal e is largest in size along [111], at +0.63 C/m². Of that, −0.18 comes from the electrons with the atoms held, and +0.81 from the atoms' shifts, to which the vibration at 228 cm⁻¹ (53% Li, 28% O and 17% P, by kinetic energy) gives +0.48.", "A plate's most nearly longitudinal thickness vibration has a coupling k² of up to 4.0%, with the plate's normal along [111]. Along it, the static permittivity with the cell held is 9.4, and the stiffness against stretching is 116 GPa. A shear thickness vibration's k² is up to 8.6%, with the normal along [110]. Its motion is along (x, y, z) = (0.00, 0.00, 1.00), with an e of 0.55 C/m² in size and a stiffness at zero field of 38.9 GPa. The static permittivity along that normal is 9.4.", "In a film that its substrate holds in the plane, the transverse coefficient e₃₁,f, which is the charge on its faces for a stretch in the plane, is up to 0.58 C/m² in size, with the film's normal along (x, y, z) = (0.43, 0.43, 0.80). With that normal, e₃₁,f is −0.58 C/m² for a stretch along (x, y, z) = (0.71, −0.71, 0.00), against −0.19 for one across that. Of the −0.58, +0.17 comes from the electrons with the atoms held, and −0.75 from the atoms' shifts, to which the vibration at 228 cm⁻¹ (53% Li, 28% O and 17% P, by kinetic energy) gives −0.44. The harvesting figure e₃₁,f²/ε is up to 3.9 GPa, with the normal along (x, y, z) = (0.43, 0.43, 0.79), where the film's relative permittivity is 9.9.", "In size, the largest longitudinal d is 8.2 pC/N, along [111]. The largest voltage coefficient g of a plate with electrodes on its faces, which is d over the free crystal's permittivity, both along its normal, is 90.0 mV m/N, along [111]. The largest shear coefficient of any cut is 14.1 pC/N in size, with the field along [001], and the shear in the plane normal to the field. The crystal isn't polar, so an equal pressure on all sides gives no polarisation."]}, "run_times": {"this_property": ["r²SCAN DFPT Γ-point phonons, permittivity and Born charges with their ground state (13 atoms, 4×4×4 k-mesh, further k-points of its own for the field's response): 43 s on 4 vCPUs (AMD EPYC).", "r²SCAN single point with Berry-phase polarisation, 3 runs (13 atoms, 5×5×5 k-mesh): 6 to 10 s each on 4 vCPUs (AMD EPYC), summing to 24 s.", "Together these used 4.5 vCPU-minutes."]}}